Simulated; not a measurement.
{"formula": "Sr2Al2Ge3", "space_group": "C2/m", "property": "Bader charges", "method": {"name": "r²SCAN, with Bader's analysis of the density", "program": "our DFT code", "known_error": "In our tests on over 100 crystals, our DFT code's and VASP's mean charges of an element differed by 0.01 e in the median, and by about 0.3 e at most, in perchlorates, where our DFT code's match a calculation with all the electrons."}, "notes": ["Sites are numbered by element in the order of the structure's list, and are given only where an element's atoms differ by 0.05 e or more.", "A Bader charge is not an oxidation state: in a salt it's usually smaller, and in an alloy it also counts how the atoms share the space.", "Our own script averages the atoms' charges, and gives any maximum of the density on a bond between two like atoms of a non-metal or metalloid to those atoms.", "Electrons between the atoms, as in an electride, count as an atom's unless the density has a maximum there."], "values": {"mean_charges_e": {"Sr": 1.38, "Al": 1.59, "Ge": -1.98}, "charges_of_unlike_sites_e": {"Al1": 1.64, "Al2": 1.53, "Ge1": -2.33, "Ge2": -2.23, "Ge3": -1.37}, "mean_basin_volumes_Å3": {"Sr": 20.2, "Al": 10.7, "Ge": 37.9}}, "structure": {"cell": {"a": 16.777, "b": 4.207, "c": 12.2, "beta": 125.41}, "sites": [["Sr", "4i", 0.1174, 0, 0.4587], ["Sr", "4i", 0.2329, 0, 0.8388], ["Al", "4i", 0.0815, 0, 0.1426], ["Al", "4i", 0.4673, 0, 0.1938], ["Ge", "4i", 0.1064, 0, 0.9535], ["Ge", "4i", 0.3498, 0, 0.7112], ["Ge", "4i", 0.4327, 0, 0.3809]], "relaxed_in": "r²SCAN", "starting_structure": "a calculated one from the Alexandria database"}, "ground_state": {"method": "r²SCAN", "program": "our DFT code", "energy_above_hull_meV_per_atom": 29, "magnetic_order": "none"}, "run_times": {"this_property": ["Our DFT code, r²SCAN single point with Bader charges (14 atoms, 288 k-points): 19 s on 16 vCPUs (AMD EPYC)."]}}